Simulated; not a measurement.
{"title": "I* + H* → HI(g), at two bonded surface atoms (Ge–I and Ge–H) on otherwise H-covered Si(110)", "sort": "recombinative desorption", "process": "epitaxy on Si from the vapour, or its doping, pretreatment or contamination", "equation": "I* + H* → HI(g)", "surface": "H-covered Si(110): unreconstructed. Each dangling bond bears H, except at the reacting site. The site is two bonded surface atoms (Ge and Ge), of which the first bears I and the second H. In the equation, * marks a group on the surface.", "series": [{"series": "recombinative desorption, as the reaction changes (crystal: Si; face: (110); cover of the other sites: H; site: two bonded surface atoms; site's atoms: Ge and Ge)", "what_changes": "the reaction", "here": "I* + H* → HI(g), at two bonded surface atoms (Ge–I and Ge–H)"}, {"series": "recombinative desorption, as the site's atoms change (reaction: I* + H* → HI(g); crystal: Si; face: (110); cover of the other sites: H; site: two bonded surface atoms)", "what_changes": "the site's atoms", "here": "at two bonded surface atoms (Ge–I and Ge–H)"}, {"series": "recombinative desorption, as the face changes (reaction: I* + H* → HI(g); crystal: Si; cover of the other sites: H; site's atoms: Ge and Ge)", "what_changes": "the face", "here": "(110), at two bonded surface atoms (Ge–I and Ge–H)"}, {"series": "recombinative desorption, as the site changes (reaction: I* + H* → HI(g); crystal: Si; face: (110); cover of the other sites: H; site's atoms: Ge and Ge)", "what_changes": "the site", "here": "at two bonded surface atoms (Ge–I and Ge–H)"}], "method": {"slab": "The slab has 5 atomic layers, and was built at the bulk's r²SCAN+rVV10 lattice constants. Its lowest layer is held, as is the underside's ending of H. The top's reconstruction and cover were chosen, and weren't tested against others. For this record DFT relaxed all but the 24 held atoms of the slab's 84 (Ge₂Si₅₈H₂₃I), in a periodic cell of 11.53 by 10.87 Å at 90° (1.25 nm²) that is 25 Å high.", "dft": "Plane-wave PAW DFT in our DFT code, with a cutoff of 510 eV (around which the plane waves fade out), a 2×2 mesh of k-points shifted from Γ by 0.5 and 0.5 of a step, Gaussian smearing of 0.02 eV and a dipole correction. Each gas is one molecule in a box, at the same cutoff. Structures were converged on r²SCAN+rVV10's own forces, to 0.03 eV/Å unless a doubt says otherwise, by our optimiser, in which a learned potential only chooses the next point. Each energy is then a single point with a search for lower electronic states, magnetic ones included. The values in HSE06-D3(BJ), rev-vdW-DF2 and RPBE are such single points on r²SCAN+rVV10's structures, and not those methods' own minima or saddles. RPBE has no dispersion term, so can put a state that dispersion binds, as it does a large adsorbed molecule, far too high.", "search": "Paths were searched with the potential PET-MAD (PET-MAD-S 1.6, learned from r²SCAN without spin), with D3(BJ) added. From 3 choices of reacting atoms it relaxed 189 poses with the bonds half made, tried to climb from 3 of them to saddles, and drove the bonds from 20 other starts, and found 18 paths, repeats included. 3 of the lowest paths were then tried in DFT. The record gives one that runs downhill from the gas if there is one, and otherwise the lowest, preferring those without side reactions. Each saddle has a negative curvature in DFT, and was followed down on both sides. A lower path, or another reaction altogether, may exist.", "clusters": "A value “on a cluster” is the slab's in HSE06-D3(BJ), plus the named method's less HSE06-D3(BJ)'s on H13Ge2ISi4, which is cut from each structure around the reacting atoms, with H on its 10 cut bonds. A gas is its own cluster. Those runs are our DFT code's, all-electron and scalar-relativistic, with the functionals in x2c-TZVPPall with added diffuse functions, and with no counterpoise correction. CCSD(T) is on restricted Hartree–Fock orbitals, with a frozen core and frozen natural orbitals, in x2c-TZVPPall, and MP2 adds the step to x2c-QZVPPall with diffuse functions, without extrapolating. Whatever the cluster leaves out, such as most of a molecule's binding by dispersion, stays the hybrid's. As a test of the cut, the change from r²SCAN+rVV10 to HSE06-D3(BJ) in the barrier differs by 0.01 eV between cluster and slab, or 1% of that value.", "zero_point_terms": "They are harmonic, from the vibrations of 10 atoms at and around the reacting bonds, with all the others held. Each is for r²SCAN+rVV10's own states, and needn't suit a method whose value is between others."}, "known_errors": ["This sort of step missed our check against measurements. Against 6 measured barriers to the desorption of H₂ from Si, Ge and diamond, and of HCl and HBr from Ge, with zero-point terms added and the lowest of our mechanisms for each, r²SCAN+rVV10 was off by 0.33 eV on average (15% of their mean size), and too high in 4. On the same structures the error was 0.34 eV (15%) in HSE06-D3(BJ), 0.43 eV (19%) in rev-vdW-DF2, 0.49 eV (21%) in RPBE. Of 8 differences over 0.3 eV between those cases, r²SCAN+rVV10 had the right sign in 8, and was off by 0.63 eV (39%) on average. Most of the references rest on desorption peaks with an assumed prefactor, and are uncertain by about 15%. The largest misses, on diamond, are each for one mechanism. ", "In 94 random steps of this kind, a second search with two to four times the tries found a path more than 0.1 eV lower, or one with no barrier, in 6, where barriers averaged 1.0 eV. Six slower ones hadn't ended, and neither search can find a mechanism that wasn't among its routes.", "On our structures, mostly of non-metals, VASP's single points repeated 133 of r²SCAN+rVV10's barriers to 0.008 eV on average (1% of their mean size), and 159 reaction energies to 0.012 eV (1%). A finer k-mesh moved such values by under 0.01 eV on average (under 1%), and by 0.17 eV at most.", "Energies are electronic ones, extrapolated to no smearing, with no zero-point, thermal or entropy terms and no spin–orbit coupling. They hold for this slab and coverage, and the slab's size wasn't varied for this case."], "reacting_bonds": {"site_and_mechanism": "the two groups join and leave", "bonds_to_form": ["I83–H84"], "bonds_to_break": ["Ge2–H84"], "bonds_free_to_break_or_stay": ["Ge5–I83"]}, "outcome": "One saddle was found on the path. The path's largest rise is from the surface before the step to the products apart.", "values": [{"quantity": "barrier", "definition": "The energy of the saddle less that of the surface before the step.", "eV": {"r²SCAN+rVV10": 2.05, "CCSD(T) on a cluster": 2.15, "HSE06-D3(BJ)": 2.05, "rev-vdW-DF2": 1.75, "RPBE": 1.74, "ωB97M-V on a cluster": 2.15}, "agreement": "The slab's 3 methods with dispersion span 0.30 eV, or 15% of r²SCAN+rVV10's value.", "zero_point_term_to_add_eV": {"r²SCAN+rVV10": -0.08}}, {"quantity": "reverse barrier", "definition": "The energy of the saddle less that of the path's end.", "eV": {"r²SCAN+rVV10": 0.03, "CCSD(T) on a cluster": 0.06, "HSE06-D3(BJ)": 0.03, "rev-vdW-DF2": 0.04, "RPBE": 0.03, "ωB97M-V on a cluster": 0.09}, "agreement": "The slab's 3 methods with dispersion span 0.01 eV.", "zero_point_term_to_add_eV": {"r²SCAN+rVV10": -0.02}}, {"quantity": "largest rise", "definition": "Each method's own largest rise from one state to a later one, between the reactants and the products, among the states that it calculated. In r²SCAN+rVV10 it's from the surface before the step to the products apart.", "eV": {"r²SCAN+rVV10": 2.45, "CCSD(T) on a cluster": 2.56, "HSE06-D3(BJ)": 2.56, "rev-vdW-DF2": 2.1, "RPBE": 1.74, "ωB97M-V on a cluster": 2.57}, "agreement": "The slab's 3 methods with dispersion span 0.46 eV, or 19% of r²SCAN+rVV10's value.", "zero_point_term_to_add_eV": {"r²SCAN+rVV10": -0.09}}, {"quantity": "reaction energy", "definition": "The energy of the products apart less that of the surface before the step. It's negative where the step releases energy. The surface after is the lowest of 3 relaxed forms.", "eV": {"r²SCAN+rVV10": 2.45, "CCSD(T) on a cluster": 2.56, "HSE06-D3(BJ)": 2.56, "rev-vdW-DF2": 2.1, "RPBE": 1.59, "ωB97M-V on a cluster": 2.57}, "agreement": "The slab's 3 methods with dispersion agree on the sign, and span 0.46 eV, or 19% of r²SCAN+rVV10's value. RPBE, without dispersion, has the same sign as r²SCAN+rVV10.", "zero_point_term_to_add_eV": {"r²SCAN+rVV10": -0.09}}, {"quantity": "reaction energy before anything leaves", "definition": "The energy of the path's end less that of the surface before the step.", "eV": {"r²SCAN+rVV10": 2.02, "CCSD(T) on a cluster": 2.09, "HSE06-D3(BJ)": 2.01, "rev-vdW-DF2": 1.71, "RPBE": 1.71, "ωB97M-V on a cluster": 2.06}, "agreement": "The slab's 3 methods with dispersion agree on the sign, and span 0.31 eV, or 15% of r²SCAN+rVV10's value. RPBE, without dispersion, has the same sign as r²SCAN+rVV10.", "zero_point_term_to_add_eV": {"r²SCAN+rVV10": -0.06}}, {"quantity": "desorption energy of what leaves", "definition": "The energy of the products apart less that of the path's end. It includes the surface's relaxation afterwards, and no barrier to it was searched for.", "eV": {"r²SCAN+rVV10": 0.43, "CCSD(T) on a cluster": 0.47, "HSE06-D3(BJ)": 0.55, "rev-vdW-DF2": 0.39, "RPBE": -0.12, "ωB97M-V on a cluster": 0.51}, "agreement": "The slab's 3 methods with dispersion agree on the sign, and span 0.16 eV, or 37% of r²SCAN+rVV10's value. RPBE, without dispersion, has the opposite sign to r²SCAN+rVV10.", "zero_point_term_to_add_eV": {"r²SCAN+rVV10": -0.04}}], "rate_constants": {"about": "log₁₀ of rates in s⁻¹ over one saddle at one site, by harmonic transition-state theory. Each takes its method's energies, and r²SCAN+rVV10's quantum vibrations of the atoms that the zero-point terms cover, with those under 50 cm⁻¹ raised to that. The spread is that of the methods with dispersion. It isn't the whole error, since tunnelling, other paths, anharmonic motion and the other atoms' entropy are left out. None is given where a barrier is too low for the theory, or from a molecule that the method binds by under 3kT. They haven't been checked against measurements, and aren't rates of growth or etching.", "tables": [{"of": "From the surface before the step over the saddle. The products lie above this saddle, so the whole step can be far slower.", "rates": [{"celsius": 400, "log10_per_second": {"r²SCAN+rVV10": -1.5, "CCSD(T) on a cluster": -2.3, "HSE06-D3(BJ)": -1.5, "rev-vdW-DF2": 0.7, "RPBE": 0.7, "ωB97M-V on a cluster": -2.3}, "spread_in_decades": 3.0}, {"celsius": 600, "log10_per_second": {"r²SCAN+rVV10": 1.9, "CCSD(T) on a cluster": 1.3, "HSE06-D3(BJ)": 1.9, "rev-vdW-DF2": 3.6, "RPBE": 3.7, "ωB97M-V on a cluster": 1.3}, "spread_in_decades": 2.3}, {"celsius": 800, "log10_per_second": {"r²SCAN+rVV10": 4.1, "CCSD(T) on a cluster": 3.6, "HSE06-D3(BJ)": 4.1, "rev-vdW-DF2": 5.5, "RPBE": 5.5, "ωB97M-V on a cluster": 3.6}, "spread_in_decades": 1.9}, {"celsius": 1000, "log10_per_second": {"r²SCAN+rVV10": 5.6, "CCSD(T) on a cluster": 5.2, "HSE06-D3(BJ)": 5.6, "rev-vdW-DF2": 6.8, "RPBE": 6.8, "ωB97M-V on a cluster": 5.2}, "spread_in_decades": 1.6}]}, {"of": "Backwards from the path's end over the saddle. The molecule can desorb instead, so this doesn't rank gases by how readily they react.", "rates": [{"celsius": 400, "log10_per_second": {"r²SCAN+rVV10": null, "CCSD(T) on a cluster": 11.7, "HSE06-D3(BJ)": null, "rev-vdW-DF2": null, "RPBE": null, "ωB97M-V on a cluster": 11.5}}, {"celsius": 600, "log10_per_second": {"r²SCAN+rVV10": null, "CCSD(T) on a cluster": 11.8, "HSE06-D3(BJ)": null, "rev-vdW-DF2": null, "RPBE": null, "ωB97M-V on a cluster": 11.6}}, {"celsius": 800, "log10_per_second": {"r²SCAN+rVV10": null, "CCSD(T) on a cluster": 11.8, "HSE06-D3(BJ)": null, "rev-vdW-DF2": null, "RPBE": null, "ωB97M-V on a cluster": 11.7}}, {"celsius": 1000, "log10_per_second": {"r²SCAN+rVV10": null, "CCSD(T) on a cluster": 11.9, "HSE06-D3(BJ)": null, "rev-vdW-DF2": null, "RPBE": null, "ωB97M-V on a cluster": 11.8}}]}]}, "states": {"about": "All of these are r²SCAN+rVV10's, unless a key names another method. An atom's number is its place in the cell, and a bonded neighbour is any atom within about 1.3 times the sum of the covalent radii, which at a saddle can be a mere contact. Energies count from the surface before the step, with any arriving gas far away. An imaginary wavenumber is from DFT's curvature along a direction that the optimiser's model gave, so its size is a lower limit. Stiff vibrations are the harmonic ones above 1300 cm⁻¹, of the atoms around the reacting bonds alone. Bader's charges are left out where their basins were doubtful, and on a slab with covalent bonds between like atoms, where their signs can mislead. Löwdin's are on another scale, and are too positive by the electrons that their orbitals miss, as their mean shows. A slab's gap and edges are those of the whole thin slab at its k-points, surface states and underside included, so they aren't the material's own. Those points omit Γ, so they can overstate even the slab's gap, and serve only to compare states. Where a molecule has no bound empty level, its LUMO is a state of its box. The dipole is the whole cell's, and is positive where its positive end is on top.", "in_order": [{"state": "the surface before the step", "is": "a minimum", "energy_eV": 0.0, "lengths_Å": {"I83–H84": 4.05, "Ge2–H84": 1.53, "Ge5–I83": 2.57}, "stiff_vibrations_per_cm": [2072, 2162, 2165], "bonded_neighbours_Å": {"Ge2": "H84 1.53, Si4 2.37, Si14 2.38, Ge5 2.41", "Ge5": "Si3 2.37, Si17 2.40, Ge2 2.41, I83 2.57", "I83": "Ge5 2.57", "H84": "Ge2 1.53"}, "loewdin_charges_e": {"Ge2": 0.05, "Ge5": 0.1, "I83": -0.14, "H84": -0.01, "mean of all atoms": 0.04}, "gap_eV": {"r²SCAN+rVV10": 2.03, "HSE06-D3(BJ)": 2.47}, "band_edges_from_the_vacuum_eV": {"r²SCAN+rVV10": {"highest_filled": -5.53, "lowest_empty": -3.5}, "HSE06-D3(BJ)": {"highest_filled": -5.77, "lowest_empty": -3.3}}, "dipole_e_Å": -0.18}, {"state": "the path's start", "is": "a minimum", "energy_eV": 0.0, "lengths_Å": {"I83–H84": 4.05, "Ge2–H84": 1.53, "Ge5–I83": 2.57}}, {"state": "the saddle", "is": "a saddle", "energy_eV": 2.05, "lengths_Å": {"I83–H84": 1.66, "Ge2–H84": 2.61, "Ge5–I83": 2.96}, "angles_deg": {"Ge2–H84–I83": 125, "Ge5–I83–H84": 72}, "imaginary_wavenumber_per_cm": 78, "stiff_vibrations_per_cm": [1844, 2118, 2150], "bonded_neighbours_Å": {"Ge2": "Si4 2.43, Si14 2.46, Ge5 2.43", "Ge5": "Si3 2.37, Si17 2.38, Ge2 2.43, I83 2.96", "I83": "H84 1.66, Ge5 2.96", "H84": "I83 1.66"}, "loewdin_charges_e": {"Ge2": -0.23, "Ge5": 0.12, "I83": 0.18, "H84": 0.1, "mean of all atoms": 0.04}, "gap_eV": {"r²SCAN+rVV10": 1.42, "HSE06-D3(BJ)": 1.84}, "dipole_e_Å": 0.17}, {"state": "the path's end", "is": "a minimum", "energy_eV": 2.02, "lengths_Å": {"I83–H84": 1.62, "Ge2–H84": 3.35, "Ge5–I83": 3.05}, "stiff_vibrations_per_cm": [2116, 2147, 2226], "bonded_neighbours_Å": {"Ge2": "Ge5 2.43, Si4 2.43, Si14 2.47", "Ge5": "Si3 2.38, Si17 2.39, Ge2 2.43, I83 3.05", "I83": "H84 1.62, Ge5 3.05", "H84": "I83 1.62"}, "loewdin_charges_e": {"Ge2": -0.21, "Ge5": 0.12, "I83": 0.2, "H84": 0.11, "mean of all atoms": 0.04}, "gap_eV": {"r²SCAN+rVV10": 1.44, "HSE06-D3(BJ)": 1.86}, "dipole_e_Å": 0.23}, {"state": "the surface after the step", "is": "a minimum", "stiff_vibrations_per_cm": [2131, 2157], "bonded_neighbours_Å": {"Ge2": "Ge5 2.40, Si4 2.44, Si14 2.51", "Ge5": "Si3 2.38, Si17 2.38, Ge2 2.40"}, "loewdin_charges_e": {"Ge2": -0.13, "Ge5": 0.16, "mean of all atoms": 0.04}, "gap_eV": {"r²SCAN+rVV10": 1.15, "HSE06-D3(BJ)": 1.58}, "band_edges_from_the_vacuum_eV": {"r²SCAN+rVV10": {"highest_filled": -5.23, "lowest_empty": -4.08}, "HSE06-D3(BJ)": {"highest_filled": -5.43, "lowest_empty": -3.86}}, "dipole_e_Å": -0.05}, {"state": "the leaving gas", "is": "a molecule of HI", "lengths_Å": {"I83–H84": 1.61}, "stiff_vibrations_per_cm": [2319], "bonded_neighbours_Å": {"I83": "H84 1.61", "H84": "I83 1.61"}, "loewdin_charges_e": {"I83": -0.04, "H84": 0.11, "mean of all atoms": 0.04}, "homo_lumo_gap_eV": {"r²SCAN+rVV10": 5.62, "HSE06-D3(BJ)": 6.19}}]}, "structures": {"about": "Positions in Å of the reacting groups and the atoms that hold them, with the vacuum along +z. The slab is periodic in its plane, so two bonded atoms may be printed a cell apart. The minima and saddles are r²SCAN+rVV10's.", "the path's start": "Ge2 3.78 1.30 14.90; Si3 7.75 1.30 14.88; Si4 1.89 2.73 14.90; Ge5 5.79 2.63 14.87; Si14 3.84 -0.04 12.94; Si17 5.77 4.12 12.99; I83 5.81 3.79 17.17; H84 3.80 0.41 16.15", "the saddle": "Ge2 3.77 1.08 15.27; Si3 7.74 1.32 14.84; Si4 1.98 2.67 14.89; Ge5 5.66 2.45 14.60; Si14 3.84 0.03 13.05; Si17 5.76 4.14 12.93; I83 5.74 3.62 17.32; H84 4.80 2.25 17.37", "the path's end": "Ge2 3.73 1.05 15.32; Si3 7.72 1.32 14.83; Si4 1.97 2.67 14.89; Ge5 5.62 2.42 14.63; Si14 3.86 0.05 13.05; Si17 5.75 4.12 12.95; I83 6.02 3.91 17.25; H84 5.12 2.71 17.87"}, "run_times": ["relaxations with the learned potential PET-MAD and D3(BJ) (84 atoms): 20 s on 8 vCPUs (Intel Xeon).", "search for the step's paths with the learned potential PET-MAD and D3(BJ) (84 atoms): 2,317 s on 16 vCPUs (AMD EPYC).", "r²SCAN+rVV10 relaxation in our DFT code, with the learned potential PET-MAD choosing the steps, 4 runs (82 to 84 atoms): 31 to 45 s each on 16 vCPUs (AMD EPYC).", "r²SCAN+rVV10 single point in our DFT code, with a search for lower electronic states, 8 runs (82 to 84 atoms): 49 to 266 s each on 16 vCPUs (AMD EPYC, Intel Xeon).", "r²SCAN+rVV10 search for saddles and their ends in our DFT code, with the learned potential PET-MAD choosing the steps (84 atoms): 9,389 s on 16 vCPUs (Intel Xeon).", "r²SCAN+rVV10 relaxation of a molecule in our DFT code, with the learned potential PET-MAD choosing the steps (2 atoms): 14 s on 8 vCPUs (Intel Xeon).", "r²SCAN+rVV10 single point of a molecule in our DFT code, with a search for lower electronic states (2 atoms): 22 s on 8 vCPUs (Intel Xeon).", "rev-vdW-DF2 single point of a molecule in our DFT code, with a search for lower electronic states (2 atoms): 16 s on 8 vCPUs (Intel Xeon).", "RPBE single point of a molecule in our DFT code, with a search for lower electronic states (2 atoms): 10 s on 8 vCPUs (Intel Xeon).", "HSE06-D3(BJ) single point of a molecule in our DFT code, with a search for lower electronic states (2 atoms): 16 s on 8 vCPUs (Intel Xeon).", "rev-vdW-DF2 single point in our DFT code, with a search for lower electronic states (84 atoms): 87 s on 16 vCPUs (Intel Xeon).", "RPBE single point in our DFT code, with a search for lower electronic states (84 atoms): 34 s on 16 vCPUs (AMD EPYC).", "HSE06-D3(BJ) single point in our DFT code, with a search for lower electronic states (84 atoms): 399 s on 16 vCPUs (Intel Xeon 6975P-C).", "rev-vdW-DF2 single points on 3 structures in our DFT code, with a search for lower electronic states (84 atoms): 162 s on 16 vCPUs (Intel Xeon 6975P-C).", "RPBE single points on 3 structures in our DFT code, with a search for lower electronic states (84 atoms): 320 s on 16 vCPUs (Intel Xeon).", "HSE06-D3(BJ) single points on 3 structures in our DFT code, with a search for lower electronic states (84 atoms): 1,770 s on 16 vCPUs (Intel Xeon).", "r²SCAN+rVV10 force constants by finite differences in our DFT code, 4 runs (82 to 84 atoms): 612 to 1,286 s each on 16 vCPUs (Intel Xeon, Intel Xeon Platinum 8488C).", "r²SCAN+rVV10 force constants by finite differences in our DFT code (2 atoms): 38 s on 8 vCPUs (Intel Xeon).", "single points of a molecule or a capped cluster in HSE06-D3(BJ), ωB97M-V, r²SCAN+rVV10, in a triple-zeta basis, in our DFT code, 5 runs (2 to 20 atoms): 6 to 56 s each on 8 vCPUs (AMD EPYC, AMD EPYC 9755).", "CCSD(T) of a molecule or a capped cluster in a triple-zeta basis, with MP2 in a quadruple-zeta one, in our DFT code, 3 runs (20 atoms): 71 to 84 s each on 32 vCPUs (AMD EPYC).", "CCSD(T) of a molecule or a capped cluster in a triple-zeta basis, with MP2 in a quadruple-zeta one, in our DFT code (18 atoms): 94 s on 16 vCPUs (Intel Xeon).", "CCSD(T) of a molecule or a capped cluster in a triple-zeta basis, with MP2 in a quadruple-zeta one, in our DFT code (2 atoms): 7 s on 8 vCPUs (AMD EPYC)."]}